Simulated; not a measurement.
{"material": "ZnO with Mg on 33.3% of the cation sites, as a (0001) film at +3% biaxial strain", "wanted": "its permittivity, stiffness and piezoelectric constants", "series": ["ZnO with n Mg on cation sites, in a cell of 48 formula units, as a film at +3% strain: the number n changes", "ZnO with 16 Mg on cation sites, in a cell of 48 formula units, as a film: the strain changes"], "method": "Plane-wave PAW DFT in our DFT code, at 0 K, in a neutral periodic cell of 48 formula units, Zn32Mg16O48, with a smooth cutoff centred at 570 eV (510 in HSE06). Structures were searched with the learned potential PET-MAD, and relaxed on the forces of r²SCAN+rVV10. The cations are in one fixed quasi-random arrangement. The film is a bulk cell with no surfaces, whose plane is held at this strain from the same composition's stress-free wurtzite phase (positive is tensile). Its height is free. Values in r²SCAN, PBEsol and LDA are each relaxed again in that functional, on its own lattice. Gaps are between the last filled and the first empty level on four k-points that include Γ, after a search for lower electronic states, and HSE06's are on the r²SCAN+rVV10 structures. Optical permittivities and Born charges are by perturbation theory, on k-points that our DFT code refines. The ions' harmonic response, the stiffness and the Berry phases are by finite differences on a shifted 2×2×2 k-mesh.", "definitions": "Permittivities are relative and at fixed strain, stiffnesses are at fixed field, and piezoelectric constants are the proper ones. All are those of one domain, with no part from moving walls, hopping defects or a change of phase. Axis 3 is c, from a cation to the anion that it bonds along c, and the tensors are averaged about it. d33f = e33/C33 and e31f = e31 − e33·C13/C33 are a clamped film's, kt² = e33²/(e33² + ε₀·ε33·C33), and the sound speed is the longitudinal one at open circuit. Stiffnesses are the slopes of the stress in the strained state, and C13 is that of σ3. The effective polar frequency is that at which one vibration with all the Born charges' strength would give the ions' part of the permittivity. The shifts are means along axis 3, for a field or a strain along it, and linearity is tested only there. Coordinations are Hoppe's effective ones.", "known_errors": ["Mean errors of r²SCAN+rVV10 against measurements at room temperature, with marks that were set beforehand: undoped wurtzites' stiffness, 5% on 15 values (mark 10%); undoped wurtzites' piezoelectric constants, 17% on 6 values (mark 20%); undoped wurtzites' static permittivity, 8% on 5 values (mark 15%); d33 in wurtzite alloys other than AlScN, 57% on 4 values (mark 30%), which misses; their gain in d33, 37% on 6 changes with doping (mark 50%); wurtzites' optical permittivity, 12% on 11 values (mark 10%) and 37% on 5 changes with doping (mark 50%), which misses.", "For ZnO and its alloys alone, the sizes were off by these amounts: static permittivity +12 to +18% (2 values); constants e +9 to +43% (3 values); constants d +71 to +122% (2 values); stiffness −19 to +14% (5 values); optical permittivity +13 to +20% (7 values).", "Most alloys' measured values are films' or resonators', and laboratories differ by up to about half, so that error may not all be the method's. Strained films, GaN's piezoelectric constants and hosts other than AlN, GaN and ZnO weren't checked against measurements.", "Against denser k-meshes, in three alloys, the semilocal permittivities, stiffnesses and e33 moved by 0.2% at most, and the shears' e by under 2%.", "In 8 polar cells VASP, along our DFT code's patterns of shifts, differed on average by 12.6% in the ions' part of ε33, 1.2% in e33 and 0.3% in C33.", "In 12 nitride alloys, the standard deviation between two or three quasi-random arrangements was 0 to 8% in e33, 1 to 12% in d33f and 0 to 5% in ε33."], "phases": {"wurtzite": {"static_permittivity_33": {"r²SCAN+rVV10": 9.59, "r²SCAN": 9.55, "PBEsol": 10.34, "LDA": 9.81}, "static_permittivity_11": {"r²SCAN+rVV10": 7.66, "r²SCAN": 7.81, "PBEsol": 8.49, "LDA": 7.97}, "optical_permittivity_33": {"r²SCAN+rVV10": 3.75, "r²SCAN": 3.72, "PBEsol": 4.23, "LDA": 4.12}, "optical_permittivity_11": {"r²SCAN+rVV10": 3.71, "r²SCAN": 3.68, "PBEsol": 4.16, "LDA": 4.06}, "e33_C_per_m2": {"r²SCAN+rVV10": 2.23, "r²SCAN": 2.1, "PBEsol": 2.1, "LDA": 2.21}, "e31_C_per_m2": {"r²SCAN+rVV10": -0.55, "r²SCAN": -0.5, "PBEsol": -0.5, "LDA": -0.56}, "e15_C_per_m2": {"r²SCAN+rVV10": -0.35, "r²SCAN": -0.33, "PBEsol": -0.34, "LDA": -0.37}, "d33f_pm_per_V": {"r²SCAN+rVV10": 19.41, "r²SCAN": 17.38, "PBEsol": 17.85, "LDA": 17.73}, "e31f_C_per_m2": {"r²SCAN+rVV10": -2.63, "r²SCAN": -2.27, "PBEsol": -2.25, "LDA": -2.52}, "thickness_coupling_kt2_percent": {"r²SCAN+rVV10": 33.8, "r²SCAN": 30.2, "PBEsol": 29.0, "LDA": 31.1}, "C33_GPa": {"r²SCAN+rVV10": 115, "r²SCAN": 121, "PBEsol": 118, "LDA": 125}, "C11_GPa": {"r²SCAN+rVV10": 198, "r²SCAN": 195, "PBEsol": 187, "LDA": 204}, "C12_GPa": {"r²SCAN+rVV10": 113, "r²SCAN": 106, "PBEsol": 102, "LDA": 115}, "C13_GPa": {"r²SCAN+rVV10": 107, "r²SCAN": 102, "PBEsol": 98, "LDA": 110}, "C44_GPa": {"r²SCAN+rVV10": 52, "r²SCAN": 53, "PBEsol": 49, "LDA": 51}, "sound_speed_along_c_km_per_s": {"r²SCAN+rVV10": 6.08, "r²SCAN": 6.1, "PBEsol": 5.96, "LDA": 6.11}, "gap_eV": {"r²SCAN+rVV10": 2.05, "r²SCAN": 2.07, "PBEsol": 1.48, "LDA": 1.61, "HSE06": 3.28}, "lattice_constants_A": {"r²SCAN+rVV10": [3.336, 4.951], "r²SCAN": [3.344, 4.98], "PBEsol": [3.342, 4.984], "LDA": [3.301, 4.917]}, "what_explains_them_in_r²SCAN+rVV10": {"c_over_a": 1.484, "mean_u": 0.4032, "least_and_most_buckling_of_a_column_A": [0.48, 0.48], "volume_per_cation_site_A3": 23.86, "density_g_per_cm3": 4.711, "by_element": {"Zn": {"coordination": 4.0, "bond_A": 1.99, "bader_charge_e": 1.28, "born_charge_11_33_e": [2.05, 2.06], "shift_against_O_pm_per_MV_per_cm": 0.37, "shift_against_O_pm_per_percent_of_strain": 1.69}, "Mg": {"coordination": 4.0, "bond_A": 1.983, "bader_charge_e": 1.74, "born_charge_11_33_e": [1.88, 2.03], "shift_against_O_pm_per_MV_per_cm": 0.38, "shift_against_O_pm_per_percent_of_strain": 2.2}, "O": {"coordination": 4.0, "bond_A": 1.988, "bader_charge_e": -1.43, "born_charge_11_33_e": [-2.0, -2.05]}}, "mean_stress_in_the_plane_GPa": 5.2, "effective_polar_frequency_11_33_per_cm": [423, 359], "ions'_part_of_the_permittivity_33": {"linear": 5.84, "between fields of ±1 MV/cm": 5.85}, "with_the_ions_clamped": {"e33_C_per_m2": -0.36, "C33_GPa": 249}, "ions'_part_of_e33_C_per_m2": {"linear": 2.59, "between strains of ±0.5%": 2.59}}}}, "changes": {"from": "ZnO with Mg on 33.3% of the cation sites, as a (0001) film at 0% biaxial strain", "the wurtzite phase's static permittivity along c": {"r²SCAN+rVV10": 1.37, "r²SCAN": 1.24, "PBEsol": 1.32, "LDA": 1.32, "methods_agree_on_the_sign": "yes"}, "the wurtzite phase's e33, in C/m²": {"r²SCAN+rVV10": 0.78, "r²SCAN": 0.71, "PBEsol": 0.72, "LDA": 0.76, "methods_agree_on_the_sign": "yes"}, "the wurtzite phase's d33 with its plane clamped, in pm/V": {"r²SCAN+rVV10": 12.07, "r²SCAN": 10.33, "PBEsol": 10.59, "LDA": 10.71, "methods_agree_on_the_sign": "yes"}, "the wurtzite phase's thickness coupling kt², in %": {"r²SCAN+rVV10": 21.1, "r²SCAN": 18.4, "PBEsol": 17.9, "LDA": 19.2, "methods_agree_on_the_sign": "yes"}, "the wurtzite phase's C33, in GPa": {"r²SCAN+rVV10": -82, "r²SCAN": -76, "PBEsol": -72, "LDA": -81, "methods_agree_on_the_sign": "yes"}}, "r²SCAN+rVV10_structure_of_the_wurtzite_phase": {"cell_A": [[10.008, 0.0, 0.0], [0.0, 11.556, 0.0], [0.0, 0.0, 9.902]], "fractional_positions": {"Zn": "0.9999 0.0000 0.9986; 0.1695 0.2477 0.9997; 0.9998 0.1658 0.2490; 0.0003 0.0003 0.4990; 0.1647 0.2527 0.4996; 0.0000 0.1684 0.7494; 0.1704 0.4166 0.7532; 0.9979 0.6651 0.2502; 0.1650 0.9165 0.2505; 0.9995 0.4982 0.5028; 0.0010 0.6674 0.7501; 0.1664 0.9167 0.7508; 0.3336 0.1677 0.2539; 0.5019 0.4156 0.2536; 0.5020 0.2495 0.5023; 0.3371 0.5005 0.0042; 0.4989 0.7514 0.0000; 0.5020 0.9167 0.2504; 0.5004 0.7493 0.5003; 0.4985 0.9153 0.7505; 0.8321 0.2483 0.0002; 0.6667 0.1652 0.2499; 0.6670 0.9987 0.5020; 0.8331 0.2504 0.4992; 0.6669 0.1678 0.7506; 0.8321 0.4166 0.7526; 0.6634 0.4994 0.0007; 0.8331 0.9153 0.2502; 0.6698 0.5010 0.5001; 0.8322 0.7487 0.5017; 0.6662 0.6669 0.7525; 0.8351 0.9181 0.7496", "Mg": "0.1651 0.4164 0.2463; 0.0001 0.5007 0.9964; 0.1645 0.7506 0.0010; 0.1644 0.7506 0.4995; 0.3321 0.0008 0.0018; 0.4992 0.2511 0.9988; 0.3328 0.9990 0.4983; 0.3326 0.1659 0.7474; 0.5001 0.4181 0.7466; 0.3344 0.6685 0.2507; 0.3319 0.5001 0.4974; 0.3330 0.6656 0.7510; 0.6678 0.0000 0.9970; 0.8331 0.4166 0.2472; 0.8355 0.7508 0.9972; 0.6667 0.6676 0.2473", "O": "0.9992 0.9996 0.2008; 0.1671 0.2490 0.2017; 0.9997 0.1669 0.4510; 0.1655 0.4176 0.4470; 0.0008 0.0014 0.7008; 0.1667 0.2511 0.7014; 0.0003 0.1672 0.9510; 0.1688 0.4167 0.9564; 0.9992 0.4994 0.1966; 0.1663 0.7493 0.2021; 0.9987 0.6653 0.4529; 0.1662 0.9165 0.4516; 0.0009 0.4989 0.7062; 0.1675 0.7500 0.7006; 0.0005 0.6668 0.9510; 0.1671 0.9166 0.9525; 0.3334 0.0006 0.2034; 0.4998 0.2500 0.1997; 0.3334 0.1671 0.4564; 0.5010 0.4167 0.4566; 0.3329 0.9995 0.6992; 0.4996 0.2505 0.7048; 0.3348 0.1656 0.9477; 0.4993 0.4168 0.9471; 0.3344 0.5005 0.2074; 0.5000 0.7506 0.2018; 0.3317 0.6674 0.4516; 0.5004 0.9165 0.4522; 0.3335 0.5007 0.6977; 0.4997 0.7488 0.7023; 0.3317 0.6670 0.9523; 0.4990 0.9179 0.9521; 0.6674 0.9995 0.1977; 0.8330 0.2494 0.2020; 0.6668 0.1653 0.4517; 0.8340 0.4164 0.4479; 0.6663 0.0000 0.7044; 0.8330 0.2509 0.7007; 0.6655 0.1667 0.9520; 0.8323 0.4164 0.9548; 0.6661 0.5002 0.2025; 0.8333 0.7498 0.1977; 0.6667 0.6668 0.4479; 0.8333 0.9157 0.4522; 0.6677 0.5011 0.7016; 0.8330 0.7503 0.7042; 0.6668 0.6673 0.9551; 0.8339 0.9169 0.9506"}}, "run_times": ["one phase's search with PET-MAD, and its r²SCAN+rVV10 relaxations in our DFT code (96 atoms): 125 s on 4 vCPUs (AMD EPYC).", "one phase's search with PET-MAD, and its r²SCAN+rVV10 relaxations in our DFT code (96 atoms): 111 s on 8 vCPUs (AMD EPYC).", "one phase's r²SCAN+rVV10 relaxations in our DFT code as a clamped film, with starts and steps from PET-MAD (96 atoms): 115 s on 8 vCPUs (AMD EPYC).", "r²SCAN+rVV10 relaxations and responses to fields and strains, for 1 phase, in our DFT code (96 atoms): 114 s on one H200.", "the phases relaxed again in r²SCAN, in our DFT code, with steps from PET-MAD (96 atoms): 114 s on 8 vCPUs (AMD EPYC).", "r²SCAN relaxations and responses to fields and strains, for 1 phase, in our DFT code (96 atoms): 83 s on one H200.", "the phases relaxed again in PBEsol, in our DFT code, with steps from PET-MAD (96 atoms): 53 s on 8 vCPUs (AMD EPYC).", "PBEsol relaxations and responses to fields and strains, for 1 phase, in our DFT code (96 atoms): 81 s on one H200.", "the phases relaxed again in LDA, in our DFT code, with steps from PET-MAD (96 atoms): 75 s on 8 vCPUs (AMD EPYC).", "LDA relaxations and responses to fields and strains, for 1 phase, in our DFT code (96 atoms): 59 s on one H200.", "HSE06 single points in our DFT code, with a search for lower electronic states (96 atoms): 12 s on one H200."]}